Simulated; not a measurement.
{"formula": "Lu3Os4Si13", "space_group": "Pm-3n", "property": "plasma frequency and Fermi velocity", "method": {"name": "r²SCAN", "program": "The DFT code and BoltzTraP2 26.3.1", "known_error": "In our tests on 28 metals, its plasma frequencies missed the measured ones by 13% in the median and were mostly too high, most of all in the magnets Fe and FeSn, at 1.7 and 2.6 times the measured."}, "notes": ["BoltzTraP2 interpolated the bands from 28 irreducible k-points. The sums over the Fermi surface are at 300 K, without spin–orbit coupling. The plasma frequency is Drude's, unscreened. All electrons are taken to have one mean free path λ, which isn't calculated. Correlations that make electrons heavier are left out."], "values": {"plasma_frequency_eV": 1.93, "rms_fermi_velocity_1e5_m_per_s": 3.07, "resistivity_times_mean_free_path_1e-16_ohm_m2": 42.1}, "structure": {"cell": {"a": 8.719}, "sites": [["Lu", "6c", 0.25, 0, 0.5], ["Os", "8e", 0.25, 0.25, 0.25], ["Si", "2a", 0, 0, 0], ["Si", "24k", 0, 0.1379, 0.2806]], "relaxed_in": "r²SCAN", "starting_structure": "a calculated one from the Materials Project"}, "ground_state": {"method": "r²SCAN", "program": "dft", "energy_above_hull_meV_per_atom": 113, "magnetic_order": "none"}, "notes_on_the_results": {"notes": ["On their own k-mesh, these sums have 0.25 states per eV and atom at the Fermi level."]}, "run_times": {"this_property": ["r²SCAN single point with band energies, 3 runs (40 atoms, 5×5×5 k-mesh): from 16 s (bands at 10 k-points) to 1.8 min (bands at 320 k-points) on 16 vCPUs (Intel Xeon), summing to 2.4 min.", "BoltzTraP2, band interpolation and Boltzmann transport, 2 runs (40 atoms, 10 bands): 3 s (10 irreducible k-points) and 3 s (28 irreducible k-points) on 4 vCPUs (AMD EPYC).", "Together these used 39 vCPU-minutes."]}}